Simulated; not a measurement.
{"formula": "Cs8In2O7", "space_group": "P2_1/c", "property": "spin–orbit splittings at the band edges", "method": {"name": "r²SCAN with spin–orbit coupling", "program": "dft", "known_error": "In our tests on 11 semiconductors with no atom heavier than tellurium, r²SCAN's split-off energies were typically 5% under the measured ones (in Carrier and Wei, arXiv:cond-mat/0403409), while its gaps are usually too narrow, and its spin splittings have had only one test against measurement (Sakano et al., arXiv:1205.3005)."}, "notes": ["The bands, and so the gap, were made self-consistent with spin–orbit coupling, with no atom moved.", "The crystal has an inversion, which with time reversal keeps every level twofold, so no band's spins are split.", "Coordinates of k are in the reciprocal axes of the conventional cell.", "The remaining notes are on the crystal's structure and ground state.", "The gap in r²SCAN+rVV10 is typically 20 to 30% too narrow, by our tests."], "values": {"r²SCAN_gap_without_the_coupling_eV": 2.6, "r²SCAN_gap_with_the_coupling_eV": 2.6, "valence_top_at": "near k = (0.17, 0, −0.5)", "conduction_bottom_at": "Γ", "valence_spin_splitting_meV": 0, "valence_spin_splitting_coefficient_α_eV_Å": 0, "conduction_spin_splitting_meV": 0, "conduction_spin_splitting_coefficient_α_eV_Å": 0}, "structure": {"cell": {"a": 7.427, "b": 18.673, "c": 7.204, "beta": 118.91}, "sites": [["Cs", "4e", 0.2201, 0.1932, 0.4563], ["Cs", "4e", 0.2334, 0.504, 0.9674], ["Cs", "4e", 0.2436, 0.7085, 0.9635], ["Cs", "4e", 0.36, 0.085, 0.0085], ["In", "4e", 0.1471, 0.5979, 0.5012], ["O", "2a", 0, 0, 0], ["O", "4e", 0.0406, 0.1781, 0.9856], ["O", "4e", 0.1579, 0.6077, 0.2211], ["O", "4e", 0.4325, 0.5986, 0.7678]], "relaxed_in": "r²SCAN+rVV10", "starting_structure": "a calculated one from the Materials Project"}, "ground_state": {"method": "r²SCAN+rVV10", "program": "dft", "energy_above_hull_meV_per_atom": 0, "magnetic_order": "none"}, "notes_on_the_results": {"notes": ["Without the coupling, neither edge is a threefold level that lies clear of the other bands, so no split-off energy is given."]}, "run_times": {"this_property": ["r²SCAN single point (34 atoms, 12 k-points): 23 s on 4 vCPUs (AMD EPYC).", "r²SCAN single point (34 atoms, 42 k-points): 22 s on 16 vCPUs (AMD EPYC).", "r²SCAN single point with band energies, 2 runs (34 atoms, 12 k-points): 16 s (bands at 11 k-points) and 26 s (bands at 43 k-points) on 16 vCPUs (AMD EPYC).", "r²SCAN+SOC single point with band energies (34 atoms, 12 k-points, with a search for the band edges over many further k-points): 40 s on 16 vCPUs (AMD EPYC).", "Together these used 29 vCPU-minutes."]}}